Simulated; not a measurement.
{"formula": "ZnInSnCl5", "space_group": "C2/c", "property": "relaxed structure and formation energy", "method": {"name": "r²SCAN+rVV10", "program": "dft"}, "notes": ["A learned potential took the relaxation's first steps, and DFT finished it. No distortion of lower symmetry was looked for, except any that an order of spins or orbitals brings, so the crystal may be unstable against one.", "The values with spin–orbit coupling rest on a further run, with no atom moved. All the others leave it out.", "The hull is built from a list of measured and predicted phases of these elements, in the same method. Most of those were relaxed by a learned potential and then loosely by DFT, which in a few left the potential's cell as it was.", "A label such as Cl1 counts that element's sites, in the structure's order.", "The formation energy is relative to hcp Zn, fcc In, grey Sn and Cl₂ molecules.", "Our list of phases has no other structure of this formula, so none was compared.", "The gap of a halide in r²SCAN+rVV10 is typically 25 to 35% too narrow, by our tests."], "structure": {"cell": {"a": 8.878, "b": 12.123, "c": 9.565, "beta": 114.18}, "sites": [["Zn", "4e", 0, 0.3166, 0.25], ["In", "4e", 0, 0.6495, 0.25], ["Sn", "4a", 0, 0, 0], ["Cl", "4e", 0, 0.8918, 0.25], ["Cl", "8f", 0.1284, 0.2115, 0.1351], ["Cl", "8f", 0.1749, 0.4215, 0.4473]], "relaxed_in": "r²SCAN+rVV10", "before_relaxation": {"source": "a calculated one from the Alexandria database", "space_group": "C2/c", "cell": {"a": 9.182, "b": 12.178, "c": 10.094, "beta": 114.31}, "sites": [["Zn", "4e", 0, 0.3163, 0.25], ["In", "4e", 0, 0.656, 0.25], ["Sn", "4a", 0, 0, 0], ["Cl", "4e", 0, 0.9051, 0.25], ["Cl", "8f", 0.1227, 0.2112, 0.136], ["Cl", "8f", 0.1741, 0.4284, 0.4298]]}}, "values": {"formation_energy_eV_per_atom": -1.19, "energy_above_hull_meV_per_atom": 75, "cohesive_energy_eV_per_atom": 2.98, "band_gap_eV": 3.18, "gap_is_direct": false, "least_direct_gap_eV": 3.3, "density_g_per_cm3": 3.37, "volume_Å3_per_atom": 29.35, "magnetic_order": "none", "formation_energy_with_spin_orbit_eV_per_atom": -1.183, "band_gap_with_spin_orbit_eV": 3.13, "least_direct_gap_with_spin_orbit_eV": 3.26, "dimensions_of_bonding": 3, "is_polar": false, "nearest_neighbours_Å": {"Zn–Cl": 2.27, "Sn–Cl": 2.73, "In–Cl": 2.94}, "neighbours": {"Zn": "4 Cl (2 at 2.27 and 2 at 2.28 Å) [ZnCl₄ tetrahedron, angles 103 to 114°]", "In": "5 Cl (1 at 2.94, 2 at 3.11 and 2 at 3.35 Å) [2 more Cl at 3.78 Å]", "Sn": "6 Cl (2 at 2.73, 2 at 2.88 and 2 at 2.89 Å) [SnCl₆ octahedron, angles 80 to 100°]", "Cl1": "2 Sn at 2.73 Å and 1 In at 2.94 Å", "Cl2": "1 Zn at 2.27 Å, 1 Sn at 2.89 Å and 1 In at 3.11 Å", "Cl3": "1 Zn at 2.28 Å, 1 Sn at 2.88 Å (Zn–Cl–Sn 129°) and 1 In at 3.35 Å"}, "lowest_mixture_of_other_formulas": [{"formula": "InCl3", "space_group": "C2/m", "share_of_atoms": 0.5, "formation_energy_eV_per_atom": -1.461, "structure_is_by_analogy": true}, {"formula": "ZnCl2", "space_group": "P4_2/nmc", "share_of_atoms": 0.375, "formation_energy_eV_per_atom": -1.424, "structure_is_from": "the Materials Project"}, {"formula": "Sn", "share_of_atoms": 0.125}], "energy_above_that_mixture_meV_per_atom": 75}, "notes_on_the_results": {"notes": ["Through its 4 Cl, Zn shares an edge with 1 In, and corners with 2 In and 4 Sn. Through its 5 Cl, In shares edges with 1 Zn and 2 Sn, and corners with 2 Zn and 2 Sn. Through its 6 Cl, Sn shares edges with 2 In, and corners with 4 Zn, 2 In and 2 Sn (Sn–Cl–Sn 122°).", "No moments survive from a start with parallel spins.", "The band gap is indirect, from a point near k = (0.18, 0.94, 0.1) to a point near k = (0.22, 0, −0.09). The least direct gap lies at the zone-boundary point k = (0.5, 0.5, 0). Here k is in the reciprocal axes of the conventional cell."], "on_the_method": {"known_error": "On compounds with a large volume per atom in our tests, it missed measured formation enthalpies by 0.06 eV per atom and volumes by 1.7% on average. Its competing phases and elements may have used any of our builds. Put on one zero, their energies agreed within 0.13 meV per atom in nine of ten, but about one magnetic run in fifty ended in another state."}}, "run_times": {"relaxation_and_ground_state": ["The learned potential PET-MAD, first guess at the structure, which DFT may not use (16 atoms): 18 s on 4 vCPUs (AMD EPYC).", "r²SCAN+rVV10 single point (16 atoms, 3×3×3 k-mesh, spin-polarised): 10 s on 16 vCPUs (Intel Xeon).", "r²SCAN+rVV10 single point (16 atoms, 16 k-points): 14 s on 4 vCPUs (Intel Xeon).", "r²SCAN+rVV10 relaxation, 2 runs (16 atoms): 12 s (3×3×3 k-mesh, 8 steps) and 12 s (84 k-points, 2 steps) on 16 vCPUs.", "r²SCAN+rVV10 single point with band energies, 4 runs (16 atoms, 3×3×3 k-mesh): from 10 s (bands at 10 k-points) to 21 s (bands at 63 k-points) on 16 vCPUs (Intel Xeon), summing to 55 s.", "r²SCAN+rVV10+SOC single point with band energies (16 atoms, 16 k-points, bands at 13 k-points): 13 s on 16 vCPUs (Intel Xeon).", "Together these used 29 vCPU-minutes."]}}